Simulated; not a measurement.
{"formula": "Sr2HoNbO6", "space_group": "P2_1/c", "property": "lattice thermal conductivity", "of": {"temperature_K": 600}, "method": {"name": "the phonons' Boltzmann equation with three-phonon, four-phonon and isotope scattering, and wave-like tunnelling between branches, on forces from r²SCAN", "program": "Our DFT code, phono3py 4.13 and FourPhonon 1.3, with our own scripts for the force constants", "known_error": "In our test of r²SCAN near 300 K on 7 crystals with such strongly damped phonons, it was typically a factor of 1.4 from the measured value, and mostly too low."}, "notes": ["The crystal is taken as perfectly ordered, and any mixing of its elements on one kind of site, as in a solid solution, would usually lower the conductivity, and greatly if their masses differ widely.", "The conductivity is a mean over directions, for the perfect lattice as it is at 0 K, whether or not that survives to this temperature.", "The force constants were fitted to the forces in 70 randomly displaced supercells, with Born charges found by perturbation theory in our DFT code with r²SCAN.", "The strongest bonds set the cubic forces' share, which says little of a loosely held atom.", "The carriers' medians are weighted by the heat that each mode carries, and that of the free path needn't be the product of the other two. These medians follow whichever modes still carry the heat, so more scattering can raise them.", "Branches are counted from the lowest at each wavevector.", "The phonons' mesh has 405 wavevectors, and a listed mode's share of the heat is that of all its equivalent wavevectors together. The modes nearest Γ also stand for the longer waves that the mesh misses, so their shares, and those of the lowest frequencies, depend on the mesh. The four-phonon rates are sampled at random, so the lifetime and share of a mode that is scattered mostly that way can be far off.", "Tunnelling between branches is in the conductivity, and is left out of the shares of the heat and of the medians.", "The 4f levels of Ho, which scatter phonons and hold heat in a real crystal, are left out.", "Wavevectors q are in the reciprocal axes of the conventional cell.", "Our tests of these vibrations against measurement had no crystal with a partly filled 4f shell in the core.", "The remaining notes are on the crystal's structure and ground state.", "Ho is calculated as trivalent, with its 4f electrons held in the core, so their moment and levels are left out. Its PAW file is pslibrary's, regenerated with an added f projector that was set by agreement with VASP.", "The gap in r²SCAN is usually too narrow, but the 4f levels that are left out, above all Pr's and Tb's, can really lie inside a wide gap, and make the real one narrower still."], "caution": "Some of these results are doubtful; see the notes after them.", "values": {"conductivity_W_per_m_K": 1.7, "conductivity_by_axis_W_per_m_K": {"a": 1.7, "b": 1.6, "c": 1.7}, "principal_conductivities_W_per_m_K": [1.6, 1.7, 1.8], "isotopically_pure_conductivity_W_per_m_K": 1.7, "conductivity_in_100_nm_grains_W_per_m_K": 1.5, "conductivity_by_axis_within_one_100_nm_grain_W_per_m_K": {"a": 1.5, "b": 1.5, "c": 1.5}, "frequency_below_which_heat_is_carried_in_100_nm_grains_cm-1": {"50%": 64, "90%": 261}, "percent_of_heat_by_the_lowest_three_branches_in_100_nm_grains": 59, "lattice_thermal_diffusivity_mm2_per_s": 0.6, "isochoric_heat_capacity_MJ_per_m3_K": 2.8, "heat_carriers": {"median_free_path_nm": 9.7, "median_speed_km_per_s": 2.8, "median_lifetime_ps": 3.0, "percent_of_heat_capacity_that_carries_half_the_heat": 0.43}, "frequency_below_which_heat_is_carried_cm-1": {"50%": 60, "90%": 216}, "percent_of_heat_by_frequency_cm-1": {"0 to 50": 41, "50 to 100": 28, "100 to 150": 15, "150 to 200": 5, "200 to 250": 2, "250 to 300": 1, "300 to 350": 2, "350 to 400": 2, "over 400": 3}, "percent_of_heat_by_branch": {"1": 22, "2": 19, "3": 24, "4": 1, "5": 1, "6": 1, "7 to 60": 32}, "modes_that_carry_the_most_heat": [{"branch": 3, "at": "q = (0, 1/9, 0)", "equivalent_wavevectors": 2, "frequency_cm-1": 39, "speed_km_per_s": 5.9, "lifetime_ps": 9.8, "percent_of_heat": 3.8}, {"branch": 3, "at": "q = (1/9, 0, −1/5)", "equivalent_wavevectors": 2, "frequency_cm-1": 45, "speed_km_per_s": 6.0, "lifetime_ps": 7.6, "percent_of_heat": 3.5}, {"branch": 3, "at": "q = (0, 1/9, 1/5)", "equivalent_wavevectors": 4, "frequency_cm-1": 64, "speed_km_per_s": 5.9, "lifetime_ps": 4.5, "percent_of_heat": 3.5}, {"branch": 3, "at": "q = (1/9, 0, 0)", "equivalent_wavevectors": 2, "frequency_cm-1": 48, "speed_km_per_s": 5.8, "lifetime_ps": 7.6, "percent_of_heat": 3.4}, {"branch": 3, "at": "q = (0, 0, 1/5)", "equivalent_wavevectors": 2, "frequency_cm-1": 52, "speed_km_per_s": 6.2, "lifetime_ps": 6.0, "percent_of_heat": 3.1}, {"branch": 1, "at": "q = (0, 1/9, 0)", "equivalent_wavevectors": 2, "frequency_cm-1": 22, "speed_km_per_s": 3.4, "lifetime_ps": 21, "percent_of_heat": 2.7}, {"branch": 3, "at": "q = (1/9, 1/9, −1/5)", "equivalent_wavevectors": 4, "frequency_cm-1": 60, "speed_km_per_s": 5.8, "lifetime_ps": 3.6, "percent_of_heat": 2.6}, {"branch": 3, "at": "q = (1/9, 1/9, 0)", "equivalent_wavevectors": 4, "frequency_cm-1": 63, "speed_km_per_s": 5.7, "lifetime_ps": 2.8, "percent_of_heat": 2.0}], "heat_capacity_weighted_anharmonic_linewidth_percent_of_frequency": 7.8, "cubic_forces_at_classical_thermal_displacements_percent_of_harmonic": 21, "four_phonon_percent_of_heat_carrying_phonons_scattering": 19, "tunnelling_percent_of_conductivity": 38}, "structure": {"cell": {"a": 5.797, "b": 5.87, "c": 10.049, "beta": 125.04}, "sites": [["Sr", "4e", 0.2579, 0.0362, 0.7497], ["Ho", "2a", 0, 0, 0], ["Nb", "2d", 0.5, 0, 0.5], ["O", "4e", 0.1848, 0.0229, 0.2646], ["O", "4e", 0.2668, 0.6984, 0.0406], ["O", "4e", 0.3479, 0.2253, 0.0439]], "relaxed_in": "r²SCAN", "starting_structure": "a calculated one from the Open Quantum Materials Database"}, "ground_state": {"method": "r²SCAN", "program": "our DFT code", "energy_above_hull_meV_per_atom": 0, "magnetic_order_without_4f_moments": "none"}, "notes_on_the_results": {"notes": ["The direction of the lowest principal value lies along b.", "The conductivity would be 17% higher without four-phonon scattering, and unchanged in the relaxation-time approximation.", "Our own correction for the longest sound waves, which phono3py's mesh samples poorly, gives 11% of the conductivity.", "The grains' walls are taken to scatter every phonon. The conductivity in grains includes 0.64 W/(m K) of tunnelling, which was calculated again with the walls' scattering added to the modes' widths. The values by axis within one grain include tunnelling.", "Tunnelling isn't calculated again for the mean values without four-phonon scattering and with one isotope of each element, but is held at 0.64 W/(m K).", "By the fitted force constants, the lowest optical mode at Γ is 86 cm⁻¹, with 41% of its kinetic energy on Ho, 38% on Sr and 14% on O; and the lowest mode of the waves that double the cell, at q = (0, 0, 1/2), is 61 cm⁻¹, moving the atoms mostly along a, with 37% of its kinetic energy on Ho, 34% on Sr, 15% on O and 14% on Nb. A mode can be low because its atoms are heavy, so these shares needn't show which atom is held most loosely.", "At 600 K its phonons are strongly damped. Heat then also shifts their frequencies, which is left out, and can change the value by a third or more.", "A separate calculation of its harmonic spectrum, by frozen waves, found no imaginary mode at its own wavevectors."]}, "run_times": {"this_property": ["Drawing of randomly displaced supercells: 2 s on 4 vCPUs (AMD EPYC).", "Our DFT code, r²SCAN single point, 70 runs: from 9 s (60 atoms, 6 k-points) to 42 s (100 atoms, 9 k-points) on 16 vCPUs (AMD EPYC), summing to 18 min.", "Our DFT code, r²SCAN single point, 4 runs: from 19 s to 21 s (both of those: 80 atoms, 2 k-points) on 4 vCPUs (AMD EPYC), summing to 81 s.", "Our DFT code, r²SCAN DFPT permittivity and Born charges with their ground state (20 atoms, 36 k-points, 144-point k-mesh for the field's response in a reduced basis): 2.8 min on 16 vCPUs (AMD EPYC).", "phono3py and FourPhonon, phonon Boltzmann transport with three-phonon scattering and randomly sampled four-phonon processes, after a fit of force constants to given forces (20 atoms, 405 three-phonon q-points): 7.5 min on 16 vCPUs (AMD EPYC).", "Together these used 7.6 vCPU-hours."]}}